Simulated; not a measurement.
{"formula": "Hf4FeAl", "space_group": "P4/mcc", "property": "magnetic ground state among collinear orders", "method": {"name": "r²SCAN", "program": "dft", "known_error": "On metals of V to Ni other than oxides and halides in our tests, it told rightly whether a magnet has a net moment or is an antiferromagnet in 82 of 96, made strong magnets' net moments 14% too large on average, and gave moments to 13 of 22 that have no magnetic order. Its competing phases and elements may have used any of our builds. Put on one zero, their energies agreed within 0.13 meV per atom in nine of ten, but about one magnetic run in fifty ended in another state."}, "notes": ["The values leave out spin–orbit coupling.", "r²SCAN puts the magnetic metals Cr, Fe and Co too low in energy beside many of their compounds, so one that has been made can seem unstable, most of all where that element is among its competing phases."], "values": {"magnetic_order": "none", "kind_of_order_is_decided_in_this_method": true, "net_moment_μB_per_formula_unit": 0.0}, "structure": {"cell": {"a": 6.481, "c": 5.554}, "sites": [["Hf", "8m", 0.1505, 0.31, 0], ["Fe", "2a", 0, 0, 0.25], ["Al", "2c", 0.5, 0.5, 0.25]], "relaxed_in": "r²SCAN", "starting_structure": "a calculated one from the Alexandria database"}, "ground_state": {"method": "r²SCAN", "program": "dft", "energy_above_hull_meV_per_atom": 84}, "notes_on_the_results": {"notes": ["No lower state came from starting with parallel or opposed spins. The first, coarse run had moments, which died in the relaxation."]}}